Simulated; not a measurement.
{"formula": "Sc8RuSn2", "space_group": "Immm", "property": "electric field gradients and quadrupole couplings", "method": {"name": "r²SCAN", "program": "dft", "known_error": "In our tests on 74 crystals, none a known magnet or with a U, 83 quadrupole couplings lay typically 10% from the measured ones, but small ones can be far off, and in four salts with nearly degenerate d orbitals Fe's Mössbauer splittings were mostly 1.6 to 3 times too large."}, "notes": ["The gradients are for atoms at rest. Vzz is the tensor's principal value of largest size. A coupling is the size of eQVzz/h, for the isotope's tabulated quadrupole moment Q (Stone, IAEA, INDC(NDS)-0833, 2021). A site's number counts its element's sites in the structure's order.", "Spin–orbit coupling is left out, which can move the gradients at and beside Sn. In our tests it moved some heavy elements' by next to nothing, and Bi's in Bi₂Se₃ by over half.", "The gradients are those of the magnetic state, whose order, uneven filling of the orbitals or slight distortion can give a site a gradient or an asymmetry that the structure's symmetry forbids. Where it makes a site's atoms differ, the largest is given. An NQR line leaves out the hyperfine field of that order, which would split it.", "The remaining notes are on the crystal's structure and ground state.", "r²SCAN can give a metal moments that are too large, or that the real one lacks, and can choose the wrong order."], "caution": "Some of these results are doubtful; see the notes after them.", "structure": {"cell": {"a": 5.081, "b": 6.543, "c": 14.74}, "sites": [["Sc", "4g", 0, 0.2468, 0], ["Sc", "4i", 0, 0, 0.1858], ["Sc", "8l", 0, 0.2416, 0.3714], ["Ru", "2b", 0, 0.5, 0.5], ["Sn", "4j", 0.5, 0, 0.3143]], "relaxed_in": "r²SCAN", "starting_structure": "a calculated one from the Alexandria database"}, "values": {"sites": {"Sc1": {"Vzz_1e21_V_per_m2": -1.18, "asymmetry": 0.49, "Vzz_axis": "along a", "isotope": "45Sc", "quadrupole_coupling_size_MHz": 6.29, "highest_NQR_line_MHz": 1.31}, "Sc2": {"Vzz_1e21_V_per_m2": 1.75, "asymmetry": 0.6, "Vzz_axis": "along b (towards a neighbouring Sn)", "isotope": "45Sc", "quadrupole_coupling_size_MHz": 9.32, "highest_NQR_line_MHz": 1.92}, "Sc3": {"Vzz_1e21_V_per_m2": -2.99, "asymmetry": 0.75, "Vzz_axis": "towards a neighbouring Ru", "isotope": "45Sc", "quadrupole_coupling_size_MHz": 15.9, "highest_NQR_line_MHz": 3.21}, "Ru": {"Vzz_1e21_V_per_m2": -13.8, "asymmetry": 0.29, "isotope": "101Ru", "quadrupole_coupling_size_MHz": 154, "highest_NQR_line_MHz": 45.4}, "Sn": {"Vzz_1e21_V_per_m2": -3.58, "asymmetry": 0.53}}}, "ground_state": {"method": "r²SCAN", "program": "dft", "energy_above_hull_meV_per_atom": 41, "magnetic_order": "ferromagnetic"}, "notes_on_the_results": {"notes": ["At Ru and Sn, a coarser mesh of k-points may change the gradient by up to a quarter, or by 0.04 × 10²¹ V/m² where it is small."]}, "run_times": {"this_property": ["r²SCAN single point with electric field gradients, 2 runs (11 atoms, spin-polarised): 25 s (432 k-points) and 70 s (960 k-points) on 16 vCPUs (AMD EPYC)."]}}